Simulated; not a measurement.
{"formula": "Ni9InSi2", "space_group": "P4/mmm", "property": "electric field gradients and quadrupole couplings", "method": {"name": "r²SCAN", "program": "our DFT code", "known_error": "In our tests on 74 crystals, none a known magnet or with a U, 83 quadrupole couplings lay typically 10% from the measured ones, but small ones can be far off, and in four salts with nearly degenerate d orbitals Fe's Mössbauer splittings were mostly 1.6 to 3 times too large."}, "notes": ["The gradients are for atoms at rest. Vzz is the tensor's principal value of largest size. A coupling is the size of eQVzz/h, for the isotope's tabulated quadrupole moment Q (Stone, IAEA, INDC(NDS)-0833, 2021). A site's number counts its element's sites in the structure's order.", "Spin–orbit coupling is left out, which can move the gradients at and beside In. In our tests it moved some heavy elements' by next to nothing, and Bi's in Bi₂Se₃ by over half.", "The gradient at Ni1, Ni2, Ni3 and Ni4 is less sure than the known error says. In our repeats of gradients over 0.3 × 10²¹ V/m² that passed our other checks, our DFT code's and VASP's sizes differed by over a quarter at 17 of 48 sites of Ni and 12 of 44 of Ir, against 4% of all others.", "The gradients are those of the magnetic state, whose order, uneven filling of the orbitals or slight distortion can give a site a gradient or an asymmetry that the structure's symmetry forbids. Where it makes a site's atoms differ, the largest is given. An NQR line leaves out the hyperfine field of that order, which would split it."], "caution": "Some of these results are doubtful; see the notes after them.", "structure": {"cell": {"a": 3.551, "c": 10.601}, "sites": [["Ni", "1a", 0, 0, 0], ["Ni", "2e", 0, 0.5, 0.5], ["Ni", "2g", 0, 0, 0.3425], ["Ni", "4i", 0, 0.5, 0.1854], ["In", "1c", 0.5, 0.5, 0], ["Si", "2h", 0.5, 0.5, 0.3382]], "relaxed_in": "r²SCAN", "starting_structure": "a guess, made by putting other elements into a known structure and scaling its cell"}, "values": {"sites": {"Ni1": {"Vzz_1e21_V_per_m2": -1.99, "asymmetry": 0.0, "isotope": "61Ni", "quadrupole_coupling_size_MHz": 7.79, "highest_NQR_line_MHz": 3.9}, "Ni2": {"Vzz_1e21_V_per_m2": -4.16, "asymmetry": 0.12, "isotope": "61Ni", "quadrupole_coupling_size_MHz": 16.3, "highest_NQR_line_MHz": 8.17}, "Ni3": {"Vzz_1e21_V_per_m2": -4.05, "asymmetry": 0.0, "isotope": "61Ni", "quadrupole_coupling_size_MHz": 15.9, "highest_NQR_line_MHz": 7.94}, "Ni4": {"Vzz_1e21_V_per_m2": -3.3, "asymmetry": 0.17, "isotope": "61Ni", "quadrupole_coupling_size_MHz": 12.9, "highest_NQR_line_MHz": 6.49}, "In": {"Vzz_1e21_V_per_m2": 2.88, "asymmetry": 0.0, "Vzz_axis": "along c", "isotope": "115In", "quadrupole_coupling_size_MHz": 53.8, "highest_NQR_line_MHz": 8.97}, "Si": {"Vzz_1e21_V_per_m2": -0.34, "asymmetry": 0.0}}}, "ground_state": {"method": "r²SCAN", "program": "our DFT code", "energy_above_hull_meV_per_atom": 34, "magnetic_order": "ferromagnetic", "kind_of_order_is_decided_in_this_method": false}, "notes_on_the_results": {"notes": ["By Löwdin's projections, In's p orbital along the axis of Vzz holds 0.86 electrons, and the two across it 0.85 each on average. These counts move charge from anions to cations, so they compare only between sites with like neighbours, and to about 0.03 electron. In our tests an imbalance of under 0.2 electron followed the gradient poorly.", "At Ni1, Ni2, Ni3, Ni4 and Si, a coarser mesh of k-points may change the gradient by up to a quarter, or by 0.04 × 10²¹ V/m² where it is small.", "The remaining notes are on the crystal's structure and ground state.", "The magnetic order is undecided, since the lowest states are too close to rank with confidence. DFT often gives a metal weak moments that the real one lacks, so this one's may not be real."]}, "run_times": {"this_property": ["Our DFT code, r²SCAN single point with electric field gradients, 2 runs (12 atoms, spin-polarised): 41 s (726 k-points) and 43 s (1,352 k-points) on 16 vCPUs.", "Our DFT code, r²SCAN single point (12 atoms, 784 k-points, spin-polarised): 30 s on 16 vCPUs (AMD EPYC).", "Together these used 30 vCPU-minutes."]}}